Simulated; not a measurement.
{"formula": "Na3Rh2US6", "space_group": "C2/m", "property": "relaxed structure and formation energy", "method": {"name": "r²SCAN", "program": "dft", "known_error": "On compounds of Pa to Cm in our tests, with or without rVV10, it missed over 50 measured formation enthalpies by 0.07 to 0.08 eV per atom and 147 volumes by 2.2% on average. Its competing phases and elements may have used any of our builds. Put on one zero, their energies agreed within 0.13 meV per atom in nine of ten, but about one magnetic run in fifty ended in another state."}, "notes": ["A learned potential took the relaxation's first steps, and DFT finished it. No distortion of lower symmetry was looked for, except any that an order of spins or orbitals brings, so the crystal may be unstable against one.", "The values with spin–orbit coupling rest on a further run, with no atom moved and the spins started along c. All the others leave it out. With Pa to Cm we haven't tested the coupling's effect on the formation energy against measurement, and it can differ much between functionals and between programs.", "The hull is built from a list of measured and predicted phases of these elements, in the same method. Most of those were relaxed by a learned potential and then loosely by DFT, which in a few left the potential's cell as it was.", "In our tests the cohesive energies of 22 transition metals missed by 0.4 eV per atom on average, and a compound carries its elements' errors in proportion.", "In our tests the cohesive energies of Th to Cm missed by up to 1 eV per atom.", "A label such as Na1 counts that element's sites, in the structure's order.", "The formation energy is relative to bcc Na, fcc Rh, α-U and orthorhombic S₈.", "Our list of phases has no other structure of this formula, so none was compared.", "A partly filled 5f shell has several states in r²SCAN, and a calculation can end in one that is up to 0.1 eV per atom above the lowest, with another gap and another ranking of the magnetic orders.", "The moments on uranium are the spins alone, without the orbital moment, which opposes the spin and is usually as large or larger. The real moments on uranium, and their order, may be quite different, or they may vanish.", "Uranium has no stable isotope, so this crystal is radioactive.", "r²SCAN can give a metal moments that are too large, or that the real one lacks, and can choose the wrong order."], "caution": "Some of these results are doubtful; see the notes after them.", "structure": {"cell": {"a": 6.291, "b": 10.894, "c": 7.037, "beta": 107.58}, "sites": [["Na", "2a", 0, 0, 0], ["Na", "4g", 0, 0.3398, 0], ["Rh", "4h", 0, 0.1668, 0.5], ["U", "2d", 0, 0.5, 0.5], ["S", "4i", 0.2053, 0, 0.71], ["S", "8j", 0.2533, 0.3171, 0.7097]], "relaxed_in": "r²SCAN", "before_relaxation": {"source": "a calculated one from the Alexandria database", "space_group": "C2/m", "cell": {"a": 6.271, "b": 10.858, "c": 7.102, "beta": 107.18}, "sites": [["Na", "2a", 0, 0, 0], ["Na", "4g", 0, 0.3382, 0], ["Rh", "4h", 0, 0.167, 0.5], ["U", "2d", 0, 0.5, 0.5], ["S", "4i", 0.2106, 0, 0.7087], ["S", "8j", 0.2494, 0.3206, 0.7091]]}}, "values": {"formation_energy_eV_per_atom": -1.208, "energy_above_hull_meV_per_atom": 61, "cohesive_energy_eV_per_atom": 4.32, "band_gap_eV": 0.0, "states_at_fermi_level_per_eV_per_atom": 0.06, "unenhanced_sommerfeld_coefficient_mJ_per_K2_per_mol_of_atoms": 0.15, "density_g_per_cm3": 5.09, "volume_Å3_per_atom": 19.16, "magnetic_order": "antiferromagnetic", "kind_of_order_is_decided_in_this_method": true, "net_moment_μB_per_formula_unit": 0.0, "formation_energy_with_spin_orbit_eV_per_atom": -1.206, "band_gap_with_spin_orbit_eV": 0.0, "states_at_fermi_level_with_spin_orbit_per_eV_per_atom": 0.08, "dimensions_of_bonding": 3, "is_polar": false, "nearest_neighbours_Å": {"Rh–S": 2.44, "U–S": 2.7, "Na–S": 2.72}, "neighbours": {"Na1": "6 S (2 at 2.72 and 4 at 2.94 Å) [NaS₆ octahedron, angles 76 to 104°]", "Na2": "6 S (2 at 2.75, 2 at 2.89 and 2 at 2.96 Å) [NaS₆ octahedron, angles 75 to 106°]", "Rh": "6 S (2 at 2.44 and 4 at 2.45 Å) [RhS₆ octahedron, angles 84 to 96°]", "U": "6 S at 2.70 Å [US₆ octahedron, angles 85 to 95°]", "S1": "2 Rh at 2.45 Å (96° apart), 1 U at 2.70 Å and 3 Na (1 at 2.72 and 2 at 2.89 Å)", "S2": "2 Rh at 2.44 and 2.45 Å (96° apart), 1 U at 2.70 Å and 3 Na (1 at 2.75, 1 at 2.94 and 1 at 2.96 Å)"}, "shortest_distances_of_other_pairs_Å": {"Na–Na": 3.49, "Rh–U": 3.63, "Rh–Rh": 3.63, "Na–U": 3.93, "Na–Rh": 3.95}, "lowest_mixture_of_other_formulas": [{"formula": "Na2US3", "space_group": "C2/m", "share_of_atoms": 0.5, "formation_energy_eV_per_atom": -1.719, "structure_is_from": "the Materials Project"}, {"formula": "NaRhS2", "space_group": "P-3m1", "share_of_atoms": 0.333, "formation_energy_eV_per_atom": -0.941, "structure_is_from": "Alexandria"}, {"formula": "Rh17S15", "space_group": "Pm-3m", "share_of_atoms": 0.116, "formation_energy_eV_per_atom": -0.553, "structure_is_from": "the Materials Project"}, {"formula": "Rh3S4", "space_group": "C2/m", "share_of_atoms": 0.051, "formation_energy_eV_per_atom": -0.619, "structure_is_from": "the Materials Project"}], "energy_above_that_mixture_meV_per_atom": 61}, "notes_on_the_results": {"notes": ["The states at the Fermi level are averaged over about 0.1 eV. Its bands overlap so little that this average may be what gives it most of them, so they and the Sommerfeld coefficient are only rough.", "Through its 6 S, each Na shares edges with 6 Na, 4 Rh and 2 U, and corners with 4 Rh and 2 U. Through its 6 S, Rh shares edges with 6 Na, 3 Rh and 3 U, and corners with 6 Na. Through its 6 S, U shares edges with 6 Na and 6 Rh, and corners with 6 Na.", "It has no gap, as the valence and conduction bands overlap, by at least 0.04 eV. r²SCAN puts the filled 5f levels of uranium too high and the empty ones too low, which can close a gap.", "With spin–orbit coupling it has no gap, as the valence and conduction bands overlap by at least 0.07 eV. Without it there is none, as they overlap by at least 0.04 eV. The two overlaps come from different k-points, so a change in them needn't all be the coupling's.", "Its bands, in r²SCAN, touch or overlap only slightly, and that functional can close a real gap."]}, "run_times": {"relaxation_and_ground_state": ["The learned potential PET-OMat, first guess at the structure, which DFT may not use (12 atoms): 12 s on 4 vCPUs (Intel Xeon).", "r²SCAN single point, 2 runs (12 atoms): 6 s (180 k-points, light settings) and 8 s (45 k-points, spin-polarised) on 4 vCPUs (AMD EPYC).", "r²SCAN single point, 11 runs (spin-polarised): from 6 s (12 atoms, 180 k-points, light settings) to 73 s (24 atoms, 224 k-points) on 16 vCPUs, summing to 4.4 min.", "r²SCAN relaxation, 2 runs (spin-polarised): 55 s (12 atoms, 180 k-points, 5 steps) and 2.2 min (24 atoms, 90 k-points, 4 steps) on 16 vCPUs (AMD EPYC).", "r²SCAN single point with band energies, 3 runs (24 atoms, 224 k-points, spin-polarised): from 1.9 min (bands at 44 k-points) to 3.9 min (bands at 15 k-points) on 16 vCPUs (Intel Xeon), summing to 9.0 min.", "r²SCAN single point with density of states (24 atoms, 60 k-points, 480-point k-mesh for the density of states, spin-polarised): 2.9 min on 16 vCPUs (Intel Xeon).", "r²SCAN+SOC single point with density of states (24 atoms, 60 k-points, 480-point k-mesh for the density of states): 37 min on 16 vCPUs (Intel Xeon).", "r²SCAN+SOC single point with band energies (24 atoms, 60 k-points, bands at 14 k-points): 2.4 min on 16 vCPUs (Intel Xeon).", "Together these used 16 vCPU-hours."]}}